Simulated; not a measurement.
{"formula": "La2ScAlO6", "space_group": "P2_1/c", "property": "point defect", "of": {"defect": "La on Sc's site"}, "method": {"name": "r²SCAN supercell at one k-point, searched from several starting structures in PBEsol, corrected for its size, and set against HSE06's band edges", "program": "VASP 6.6.1, with our DFT code for the band edges and the permittivity, and pydefect 0.10.1 for the correction", "known_error": "This sort of defect wasn't checked systematically, but donors' levels deeper than 0.1 eV were 0.4 eV from measured ones on average, and anion vacancies' 0.6 eV, and localised holes were up to 0.8 eV too deep; formation energies were 0.5 eV off for Schottky and Frenkel pairs, nearly all in halides, and a like calculation of neutral oxygen vacancies was 0.8 eV off."}, "notes": ["Charges from +4 to −2 were calculated, in a supercell of 80 atoms whose images lie 11.1 Å apart. There, at one mean-value k-point, away from Γ, VASP relaxed 22 defect structures with PBEsol, and then, with r²SCAN, the best at each charge that the defect held. A relaxation stops, often at its first step in the second functional, once it is predicted to gain under 4 meV more in the first or 8 meV in the second, and that gain is counted. One that runs out of steps may have up to 50 meV left. The size correction (after Kumagai and Oba) uses a static permittivity of 26 to 30 by axis.", "O₂ is taken as no richer than at 1000 K and 1 bar, and all else is at 0 K.", "An electron that might trap itself beside it wasn't sought. Only the nearest neighbours are listed, so longer bonds may be left out. HSE06 often makes so wide a gap too narrow, by a few tenths of an eV or, in the widest, by over 2 eV, so levels may lie further from one edge or both than is given, and one just inside the true gap may be missed. The edges' error also passes into the formation energies of charged states, and of those with a shallow or localised carrier.", "The remaining notes are on the crystal's structure and ground state.", "The gap in r²SCAN is typically 20 to 30% too narrow, by our tests."], "caution": "Some of these results are doubtful; see the notes after them.", "values": {"host_band_gap_eV": 5.91, "stable_charges": [1, 0], "further_charges_may_be_stable": true, "transition_levels": [{"charges": "+1/0", "above_valence_band_eV": 0.8, "below_conduction_band_eV": 5.11, "kind": "hole localised at the defect"}], "formation_energy_with_fermi_level_at_valence_band_top_eV": {"+2": 2.12, "+1": 1.88, "0": 2.68}, "formation_energy_with_fermi_level_in_mid_gap_eV": 2.68, "growth_for_these_energies": {"favours_the_defect": "most", "chemical_potentials_from_elements_at_0_K_eV": {"La": -0.76, "Sc": -1.51}, "in_equilibrium_with": ["the phases into which the crystal would decompose, in its place", "solid LaScO₃ from the Materials Project", "solid La₂O₃ from the Materials Project"]}, "opposite_growth": {"chemical_potentials_from_elements_at_0_K_eV": {"La": -7.87, "Sc": -7.99}, "in_equilibrium_with": ["the phases into which the crystal would decompose, in its place", "solid LaScO₃ from the Materials Project", "solid Sc₂O₃ from the Materials Project"], "adds_to_formation_energy_eV": 0.62}, "unpaired_electrons": {"+1": 1, "0": 0}, "capture_of_a_carrier": {"charge_before": 1, "captures": "electron", "zero_phonon_line_eV": 5.11, "relaxation_energy_eV": 1.36, "mean_phonon_energy_meV": 63, "huang_rhys_factor": 21.4, "classical_barrier_to_nonradiative_capture_eV": 2.6, "emission_peak_if_radiative_eV": 3.75, "emission_width_at_300_K_eV": 0.75}}, "structure": {"cell": {"a": 5.555, "b": 5.548, "c": 9.593, "beta": 125.12}, "sites": [["La", "4e", 0.257, 0.0227, 0.7509], ["Sc", "2a", 0, 0, 0], ["Al", "2d", 0.5, 0, 0.5], ["O", "4e", 0.1869, 0.0118, 0.2605], ["O", "4e", 0.2743, 0.7136, 0.0391], ["O", "4e", 0.3273, 0.2322, 0.0394]], "relaxed_in": "r²SCAN", "starting_structure": "a calculated one from the Alexandria database"}, "ground_state": {"method": "r²SCAN", "program": "our DFT code", "energy_above_hull_meV_per_atom": 17, "magnetic_order": "none"}, "notes_on_the_results": {"notes": ["Aligned by the mean electrostatic potential, HSE06's valence-band top lies 0.74 eV below r²SCAN's, and its conduction-band bottom 0.29 eV above r²SCAN's, whose gap is 4.88 eV with the supercell's settings. Unless it is said below, a deep level stays put while those edges move, so its depth changes by that edge's shift.", "At the level (+1/0) the hole is localised on a pair of O that were 2.59 Å apart. Its energy is taken from the orbital that it empties, in the distorted cell with that orbital filled, since r²SCAN would spread it out, and moves with the valence-band top from r²SCAN to HSE06.", "At a charge of 0, it has 6 O at 2.28 Å, where Sc had 6 O at 2.08 Å. At a charge of +1 the defect has the localised hole. It is shared by two O, which close from 2.59 to 2.21 Å and hold 40% and 37% of its orbital.", "At a charge of +2 it or the atoms near it can rearrange, but the best such structure that was found misses being stable by 0.24 eV where it comes nearest: it has 6 O at 2.16 to 2.43 Å, where Sc had 6 O at 2.08 Å, and one O atom has moved 1.5 Å off its site, and two O have formed a bond of 1.50 Å.", "These energies put the crystal 17 meV per atom above its competing phases of other formulas, which is within the functional's error, so it is taken as level with them, which narrows the chemical potentials' range or fixes them.", "At a charge of +1 the defect can capture an electron from the conduction-band bottom, which frees 5.11 eV. The atoms then move, by 4.0 amu^½ Å in mass-weighted distance, and give 1.36 eV to phonons, so the emission peaks at 3.75 eV. Of that relaxation, 0.37 eV is the correction for the cell's size, mostly for the ions' polarisation beyond it. The motion and its forces are only those within the cell. By the forces that set off that motion, the phonons' mean energy is 63 meV, and so the Huang–Rhys factor is 21. That makes the band 0.69 eV wide at half its height in the cold, and 0.75 eV at 300 K. The two states' parabolas cross 2.6 eV up, which is the classical barrier to capture without light. Any error in HSE06's gap passes into these energies. Stiff modes rule the phonons' mean energy, so the Huang–Rhys factor is a lower bound. The electron is taken from its band's edge, though by this method it first traps itself in this crystal, by 0.56 eV, which would lower the zero-phonon line by as much. In our tests in GaN, this method's emission peaks were 0.15 to 0.9 eV too low.", "Where La has a partly filled d or f shell, its levels are less sure, since r²SCAN misplaces such a shell. Much of the conduction-band bottom lies on La, whose 4f levels r²SCAN misplaces, so the defect's levels are less sure than usual.", "These further numbers aren't settled. A state at a charge of +3 isn't counted, since this method can't put a further, loosely held hole on the same footing as the trapped first one. If it is counted, then by r²SCAN's own states, at +3, +2, +1 and 0, without the trapped one, (+3/0) lies 0.40 eV above the valence-band top.", "By this method a hole also traps itself in the perfect crystal, by at least 0.32 eV, so no more than the rest of its depth binds it to the defect."]}, "run_times": {"this_property": ["Our DFT code, r²SCAN single point (20 atoms, 36 k-points): 9 s on 4 vCPUs (Intel Xeon).", "Our DFT code, HSE06 single point with band energies (20 atoms, 24 k-points, bands at 4 k-points): 1.7 min on 16 vCPUs (AMD EPYC).", "Our DFT code, r²SCAN single point with band energies (20 atoms, 72 k-points, bands at 4 k-points): 17 s on 4 vCPUs (Intel Xeon).", "Our DFT code, r²SCAN DFPT Γ-point phonons, permittivity and Born charges with their ground state (20 atoms, 36 k-points, further k-points of its own for the field's response): 44 s on 16 vCPUs (AMD EPYC).", "pydefect, finite-size charge corrections, 24 runs: 2 to 3 s each on 4 vCPUs, summing to 57 s.", "Its runs, timed or not, include those on the perfect crystal, and any on an element, but not those behind its hull of competing phases."]}}